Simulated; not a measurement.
{"formula": "RbTl2SbO4", "space_group": "Cm", "property": "orbital make-up of the electronic states", "method": {"name": "r²SCAN, with Löwdin's projections of the states", "program": "our DFT code", "known_error": "In our tests on 61 crystals, our DFT code and VASP agreed within 0.05 eV on a centre and 1 point on a share nine times in ten, but another choice of orbitals often changes a share by 10 to 60% of itself, and typically moves a centre by 0.1 eV, or by 0.3 for an early metal's d and 0.7 for a metal's p."}, "notes": ["Our DFT code projects the states on free atoms' orbitals, made orthogonal by Löwdin's method, and our own script averages over energy, so counts and shares are approximate.", "A shell's centre is the mean energy of the middle 80% of its filled states, over all its element's atoms, and its marks are the means around their 10% and 90% points. Its count includes its share of the bonds, so a formally empty shell has one too.", "What a shell has below the lowest energy that is counted, as in the 2s bands of N, O and F, is left out, so its count can be short.", "Energies are from the valence-band top, and states are counted down to −12 eV, or −17 for Rb 4p, Tl 6s and Sb 5s. A shell may have gaps between its marks, so its centre is a mean and needn't be a level. Weight in a distant band can pull a mark far out, and the centre too.", "The shares of the highest filled and the lowest empty state are means over any states that are degenerate with them. Those within 0.3 eV can differ, since a flatter band nearby can outweigh that state.", "The rest of the states lies in shells that aren't named, such as most elements' outer s, or in no orbital, as between the atoms. Most metals' empty p shells aren't projected on, so their neighbours' counts and shares take in part of that weight.", "These states are calculated without spin–orbit coupling, which would split Rb 4p, Sb 5p and Tl 6p.", "The remaining notes are on the crystal's structure and ground state.", "The gap in r²SCAN is typically 20 to 30% too narrow, by our tests."], "values": {"filled_shells": {"Rb 4p": {"electrons_per_atom": 5.9, "centre_eV": -9.52, "lower_mark_eV": -9.7, "upper_mark_eV": -9.4}, "Tl 6s": {"electrons_per_atom": 1.7, "centre_eV": -3.13, "lower_mark_eV": -5.3, "upper_mark_eV": -0.2}, "Tl 6p": {"electrons_per_atom": 0.7, "centre_eV": -2.24, "lower_mark_eV": -5.7, "upper_mark_eV": -0.3}, "Sb 5s": {"electrons_per_atom": 0.7, "centre_eV": -7.21, "lower_mark_eV": -8.1, "upper_mark_eV": -5.9}, "Sb 5p": {"electrons_per_atom": 1.2, "centre_eV": -3.7, "lower_mark_eV": -5.1, "upper_mark_eV": -2.4}, "O 2p": {"electrons_per_atom": 5.0, "centre_eV": -2.12, "lower_mark_eV": -5.1, "upper_mark_eV": -0.7}}, "shares_within_0.3_eV_of_the_valence_band_top_percent": {"O 2p": 56, "Tl 6s": 31, "Tl 6p": 11, "Sb 5p": 1, "the rest": 2}, "shares_within_0.3_eV_of_the_conduction_band_bottom_percent": {"Tl 6p": 48, "O 2p": 20, "Sb 5s": 12, "Tl 6s": 2, "Sb 5p": 1, "the rest": 17}, "shares_of_the_highest_filled_state_percent": {"O 2p": 57, "Tl 6s": 31, "Tl 6p": 10, "the rest": 2}, "shares_of_the_lowest_empty_state_percent": {"Tl 6p": 45, "O 2p": 19, "Sb 5s": 11, "Tl 6s": 4, "the rest": 21}}, "structure": {"cell": {"a": 10.893, "b": 6.105, "c": 6.945, "beta": 128.65}, "sites": [["Rb", "2a", 0, 0, 0], ["Tl", "2a", 0.2152, 0, 0.7375], ["Tl", "2a", 0.4987, 0, 0.4152], ["Sb", "2a", 0.758, 0, 0.2082], ["O", "2a", 0.5569, 0, 0.1229], ["O", "2a", 0.9199, 0, 0.5492], ["O", "4b", 0.2848, 0.2465, 0.0798]], "relaxed_in": "r²SCAN", "starting_structure": "a calculated one from the Alexandria database"}, "ground_state": {"method": "r²SCAN", "program": "our DFT code", "energy_above_hull_meV_per_atom": 73, "magnetic_order": "none"}, "notes_on_the_results": {"notes": ["The highest energy at which Rb 4p holds most of the states is −9.42 eV, and the next band begins 1.60 eV above that.", "The remaining notes are on the crystal's structure and ground state.", "The crystal's relaxation began in space group P1 with 8 atoms in the primitive cell, and ended within 0.03 Å of the higher symmetry of space group Cm."]}, "run_times": {"this_property": ["Our DFT code, r²SCAN single point with density of states (8 atoms, 5×5×5 k-mesh, 1,210-point k-mesh for the density of states): 1.9 min on 16 vCPUs (Intel Xeon)."]}}